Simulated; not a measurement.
{"formula": "Ta2Pt3S8", "space_group": "Pbam", "property": "infrared spectrum", "method": {"name": "r²SCAN, from the harmonic vibrations at Γ and the Born charges", "program": "dft", "known_error": "In our tests of r²SCAN on 200 measured infrared and Raman lines of 41 crystals, half of the frequencies were within 1.6% and nine in ten within 7%, soft ones worst, but no intensity was compared with a measurement."}, "notes": ["By symmetry, the optical modes are 12Ag + 12B1g + 6B2g + 6B3g, seen in Raman spectra alone; 6B1u + 13B2u + 13B3u, seen in infrared spectra alone; and 7Au, seen in neither.", "Only a few kinds of bond are examined in naming a mode's motion, so it may also stretch others.", "The lines are at their harmonic, transverse frequencies. Stability away from Γ wasn't calculated. Intensities are areas, averaged over directions and for a mole of the formula as it's written. A relative one has the largest as 100, and is null where symmetry forbids the line. Brackets give the direction of the field that is absorbed. Only the main shares of the kinetic energy are given.", "The values leave out spin–orbit coupling."], "structure": {"cell": {"a": 10.618, "b": 14.634, "c": 3.46}, "sites": [["Pt", "2a", 0, 0, 0], ["Pt", "4g", 0.1416, 0.2751, 0], ["Ta", "4h", 0.199, 0.8761, 0.5], ["S", "4g", 0.0321, 0.8427, 0], ["S", "4g", 0.2204, 0.9982, 0], ["S", "4h", 0.0703, 0.372, 0.5], ["S", "4h", 0.2362, 0.7107, 0.5]], "relaxed_in": "r²SCAN", "starting_structure": "a calculated one from the Materials Project"}, "values": {"infrared_active_lines": 32, "strongest_line_cm-1": 295, "its_intensity_km_per_mol": 391, "total_intensity_km_per_mol": 1096, "highest_polar_longitudinal_frequency_cm-1": 401, "lines": [{"frequency_cm-1": 21, "symmetry": "B2g", "relative_intensity": null, "raman_active": true, "kinetic_energy": "Pt 39%, Ta 38%, S 24%"}, {"frequency_cm-1": 32, "symmetry": "Ag", "relative_intensity": null, "raman_active": true, "kinetic_energy": "Pt 54%, Ta 24%, S 22%"}, {"frequency_cm-1": 36, "symmetry": "B3g", "relative_intensity": null, "raman_active": true, "kinetic_energy": "Pt 46%, Ta 32%, S 22%"}, {"frequency_cm-1": 37, "symmetry": "Au", "relative_intensity": null, "raman_active": false, "kinetic_energy": "Pt 59%, Ta 23%, S 18%"}, {"frequency_cm-1": 51, "symmetry": "B1g", "relative_intensity": null, "raman_active": true, "kinetic_energy": "Pt 58%, Ta 21%, S 21%"}, {"frequency_cm-1": 51, "symmetry": "B3u (∥ a)", "relative_intensity": 0, "raman_active": false, "kinetic_energy": "Pt 72%, S 23%"}, {"frequency_cm-1": 59, "symmetry": "Au", "relative_intensity": null, "raman_active": false, "kinetic_energy": "Pt 91%"}, {"frequency_cm-1": 61, "symmetry": "B2u (∥ b)", "relative_intensity": 0, "raman_active": false, "kinetic_energy": "Pt 58%, Ta 23%, S 19%"}, {"frequency_cm-1": 61, "symmetry": "B1u (∥ c)", "relative_intensity": 8, "raman_active": false, "kinetic_energy": "Pt 92%"}, {"frequency_cm-1": 67, "symmetry": "Ag", "relative_intensity": null, "raman_active": true, "kinetic_energy": "Pt 51%, Ta 33%, S 16%"}, {"frequency_cm-1": 67, "symmetry": "B3u (∥ a)", "relative_intensity": 3, "raman_active": false, "kinetic_energy": "Pt 47%, Ta 33%, S 20%"}, {"frequency_cm-1": 73, "symmetry": "B2u (∥ b)", "relative_intensity": 0, "raman_active": false, "kinetic_energy": "Pt 67%, S 25%"}, {"frequency_cm-1": 82, "symmetry": "B1g", "relative_intensity": null, "raman_active": true, "kinetic_energy": "Pt 58%, Ta 25%, S 17%"}, {"frequency_cm-1": 92, "symmetry": "B3g", "relative_intensity": null, "raman_active": true, "kinetic_energy": "Ta 42%, Pt 31%, S 27%"}, {"frequency_cm-1": 93, "symmetry": "B2g", "relative_intensity": null, "raman_active": true, "kinetic_energy": "Pt 39%, Ta 35%, S 26%"}, {"frequency_cm-1": 94, "symmetry": "Au", "relative_intensity": null, "raman_active": false, "kinetic_energy": "Ta 50%, Pt 26%, S 24%"}, {"frequency_cm-1": 98, "symmetry": "B1u (∥ c)", "relative_intensity": 24, "raman_active": false, "kinetic_energy": "Ta 42%, Pt 35%, S 23%"}, {"frequency_cm-1": 105, "symmetry": "B1g", "relative_intensity": null, "raman_active": true, "kinetic_energy": "Ta 58%, S 21%, Pt 21%"}, {"frequency_cm-1": 108, "symmetry": "Ag", "relative_intensity": null, "raman_active": true, "kinetic_energy": "Ta 54%, S 24%, Pt 22%"}, {"frequency_cm-1": 117, "symmetry": "B3u (∥ a)", "relative_intensity": 4, "raman_active": false, "kinetic_energy": "Pt 85%"}, {"frequency_cm-1": 117, "symmetry": "B2u (∥ b)", "relative_intensity": 1, "raman_active": false, "kinetic_energy": "Pt 51%, Ta 35%"}, {"frequency_cm-1": 127, "symmetry": "B2u (∥ b)", "relative_intensity": 0, "raman_active": false, "kinetic_energy": "Pt 81%"}, {"frequency_cm-1": 130, "symmetry": "B3u (∥ a)", "relative_intensity": 1, "raman_active": false, "kinetic_energy": "Ta 44%, Pt 44%"}, {"frequency_cm-1": 158, "symmetry": "B2u (∥ b)", "relative_intensity": 9, "raman_active": false, "kinetic_energy": "Ta 57%, Pt 34%"}, {"frequency_cm-1": 158, "symmetry": "B1g", "relative_intensity": null, "raman_active": true, "kinetic_energy": "Ta 54%, Pt 37%"}, {"frequency_cm-1": 160, "symmetry": "Ag", "relative_intensity": null, "raman_active": true, "kinetic_energy": "Pt 47%, Ta 45%"}, {"frequency_cm-1": 162, "symmetry": "B3u (∥ a)", "relative_intensity": 12, "raman_active": false, "kinetic_energy": "Ta 49%, Pt 43%"}, {"frequency_cm-1": 238, "symmetry": "B2g", "relative_intensity": null, "raman_active": true, "kinetic_energy": "S 100%", "motion": "stretches Ta–S"}, {"frequency_cm-1": 241, "symmetry": "B3g", "relative_intensity": null, "raman_active": true, "kinetic_energy": "S 99%", "motion": "stretches Ta–S"}, {"frequency_cm-1": 248, "symmetry": "B3u (∥ a)", "relative_intensity": 0, "raman_active": false, "kinetic_energy": "S 87%"}, {"frequency_cm-1": 248, "symmetry": "B1g", "relative_intensity": null, "raman_active": true, "kinetic_energy": "S 89%"}, {"frequency_cm-1": 249, "symmetry": "Ag", "relative_intensity": null, "raman_active": true, "kinetic_energy": "S 89%"}, {"frequency_cm-1": 251, "symmetry": "B2u (∥ b)", "relative_intensity": 0, "raman_active": false, "kinetic_energy": "S 84%"}, {"frequency_cm-1": 252, "symmetry": "B1u (∥ c)", "relative_intensity": 2, "raman_active": false, "kinetic_energy": "S 100%", "motion": "stretches Ta–S"}, {"frequency_cm-1": 253, "symmetry": "Au", "relative_intensity": null, "raman_active": false, "kinetic_energy": "S 100%", "motion": "stretches Ta–S"}, {"frequency_cm-1": 280, "symmetry": "B3g", "relative_intensity": null, "raman_active": true, "kinetic_energy": "S 74%, Ta 26%", "motion": "stretches Ta–S"}, {"frequency_cm-1": 280, "symmetry": "B2g", "relative_intensity": null, "raman_active": true, "kinetic_energy": "S 73%, Ta 27%", "motion": "stretches Ta–S"}, {"frequency_cm-1": 282, "symmetry": "B3u (∥ a)", "relative_intensity": 5, "raman_active": false, "kinetic_energy": "S 86%"}, {"frequency_cm-1": 282, "symmetry": "B2u (∥ b)", "relative_intensity": 10, "raman_active": false, "kinetic_energy": "S 87%"}, {"frequency_cm-1": 283, "symmetry": "Ag", "relative_intensity": null, "raman_active": true, "kinetic_energy": "S 86%"}, {"frequency_cm-1": 285, "symmetry": "B1g", "relative_intensity": null, "raman_active": true, "kinetic_energy": "S 89%"}, {"frequency_cm-1": 294, "symmetry": "Au", "relative_intensity": null, "raman_active": false, "kinetic_energy": "S 76%, Ta 22%", "motion": "stretches Ta–S"}, {"frequency_cm-1": 295, "symmetry": "B1u (∥ c)", "relative_intensity": 100, "raman_active": false, "kinetic_energy": "S 76%, Ta 23%", "motion": "stretches Ta–S"}, {"frequency_cm-1": 307, "symmetry": "B2u (∥ b)", "relative_intensity": 21, "raman_active": false, "kinetic_energy": "S 88%", "motion": "stretches Pt–S and Ta–S"}, {"frequency_cm-1": 311, "symmetry": "B1g", "relative_intensity": null, "raman_active": true, "kinetic_energy": "S 84%", "motion": "stretches Ta–S"}, {"frequency_cm-1": 314, "symmetry": "B3g", "relative_intensity": null, "raman_active": true, "kinetic_energy": "S 100%", "motion": "stretches Pt–S"}, {"frequency_cm-1": 314, "symmetry": "B1u (∥ c)", "relative_intensity": 0, "raman_active": false, "kinetic_energy": "S 100%", "motion": "stretches Pt–S"}, {"frequency_cm-1": 314, "symmetry": "B2g", "relative_intensity": null, "raman_active": true, "kinetic_energy": "S 99%", "motion": "stretches Pt–S"}, {"frequency_cm-1": 315, "symmetry": "B3u (∥ a)", "relative_intensity": 0, "raman_active": false, "kinetic_energy": "S 87%", "motion": "stretches Pt–S and Ta–S"}, {"frequency_cm-1": 315, "symmetry": "Au", "relative_intensity": null, "raman_active": false, "kinetic_energy": "S 99%", "motion": "stretches Pt–S"}, {"frequency_cm-1": 317, "symmetry": "Ag", "relative_intensity": null, "raman_active": true, "kinetic_energy": "S 88%", "motion": "stretches Ta–S"}, {"frequency_cm-1": 322, "symmetry": "B3g", "relative_intensity": null, "raman_active": true, "kinetic_energy": "S 78%, Pt 22%", "motion": "stretches Pt–S"}, {"frequency_cm-1": 322, "symmetry": "Au", "relative_intensity": null, "raman_active": false, "kinetic_energy": "S 78%, Pt 21%", "motion": "stretches Pt–S"}, {"frequency_cm-1": 322, "symmetry": "B2g", "relative_intensity": null, "raman_active": true, "kinetic_energy": "S 78%, Pt 22%", "motion": "stretches Pt–S"}, {"frequency_cm-1": 323, "symmetry": "B1u (∥ c)", "relative_intensity": 32, "raman_active": false, "kinetic_energy": "S 78%, Pt 22%", "motion": "stretches Pt–S"}, {"frequency_cm-1": 329, "symmetry": "B2u (∥ b)", "relative_intensity": 9, "raman_active": false, "kinetic_energy": "S 85%", "motion": "stretches Pt–S"}, {"frequency_cm-1": 333, "symmetry": "B3u (∥ a)", "relative_intensity": 1, "raman_active": false, "kinetic_energy": "S 86%", "motion": "stretches Pt–S"}, {"frequency_cm-1": 337, "symmetry": "B1g", "relative_intensity": null, "raman_active": true, "kinetic_energy": "S 98%", "motion": "stretches Pt–S"}, {"frequency_cm-1": 342, "symmetry": "Ag", "relative_intensity": null, "raman_active": true, "kinetic_energy": "S 97%", "motion": "stretches Pt–S"}, {"frequency_cm-1": 343, "symmetry": "B1g", "relative_intensity": null, "raman_active": true, "kinetic_energy": "S 98%"}, {"frequency_cm-1": 345, "symmetry": "Ag", "relative_intensity": null, "raman_active": true, "kinetic_energy": "S 97%"}, {"frequency_cm-1": 345, "symmetry": "B3u (∥ a)", "relative_intensity": 0, "raman_active": false, "kinetic_energy": "S 86%", "motion": "stretches Pt–S"}, {"frequency_cm-1": 349, "symmetry": "B2u (∥ b)", "relative_intensity": 2, "raman_active": false, "kinetic_energy": "S 86%", "motion": "stretches Pt–S"}, {"frequency_cm-1": 368, "symmetry": "Ag", "relative_intensity": null, "raman_active": true, "kinetic_energy": "S 81%", "motion": "stretches Pt–S and Ta–S"}, {"frequency_cm-1": 372, "symmetry": "B1g", "relative_intensity": null, "raman_active": true, "kinetic_energy": "S 82%", "motion": "stretches Pt–S and Ta–S"}, {"frequency_cm-1": 373, "symmetry": "B2u (∥ b)", "relative_intensity": 7, "raman_active": false, "kinetic_energy": "S 82%", "motion": "stretches Ta–S and Pt–S"}, {"frequency_cm-1": 377, "symmetry": "B3u (∥ a)", "relative_intensity": 0, "raman_active": false, "kinetic_energy": "S 83%", "motion": "stretches Ta–S and Pt–S"}, {"frequency_cm-1": 392, "symmetry": "B3u (∥ a)", "relative_intensity": 18, "raman_active": false, "kinetic_energy": "S 93%", "motion": "stretches Pt–S and Ta–S"}, {"frequency_cm-1": 392, "symmetry": "B2u (∥ b)", "relative_intensity": 1, "raman_active": false, "kinetic_energy": "S 92%", "motion": "stretches Ta–S and Pt–S"}, {"frequency_cm-1": 395, "symmetry": "Ag", "relative_intensity": null, "raman_active": true, "kinetic_energy": "S 94%", "motion": "stretches Ta–S and Pt–S"}, {"frequency_cm-1": 395, "symmetry": "B1g", "relative_intensity": null, "raman_active": true, "kinetic_energy": "S 93%", "motion": "stretches Ta–S and Pt–S"}, {"frequency_cm-1": 398, "symmetry": "B3u (∥ a)", "relative_intensity": 4, "raman_active": false, "kinetic_energy": "S 96%", "motion": "stretches Pt–S and Ta–S"}, {"frequency_cm-1": 400, "symmetry": "B2u (∥ b)", "relative_intensity": 3, "raman_active": false, "kinetic_energy": "S 98%", "motion": "stretches Pt–S and Ta–S"}, {"frequency_cm-1": 404, "symmetry": "Ag", "relative_intensity": null, "raman_active": true, "kinetic_energy": "S 100%", "motion": "stretches Pt–S"}, {"frequency_cm-1": 408, "symmetry": "B1g", "relative_intensity": null, "raman_active": true, "kinetic_energy": "S 99%", "motion": "stretches Pt–S"}]}, "ground_state": {"method": "r²SCAN", "program": "dft", "energy_above_hull_meV_per_atom": 0, "magnetic_order": "none"}, "notes_on_the_results": {"notes": ["The Born charges, as means over directions and each element's atoms, are −0.48 for Pt, 3.55 for Ta and −0.71 for S. A line's dipole needn't follow from the mean Born charges, since their principal values run from −2.00 to 0.49 for Pt, from 1.46 to 5.15 for Ta and from −1.46 to 0.15 for S.", "The remaining notes are on the crystal's structure and ground state.", "At its size, the gap in r²SCAN is typically 20 to 40% too narrow, by our tests, and can be under half the real one."]}, "run_times": {"this_property": ["r²SCAN DFPT Γ-point phonons, permittivity and Born charges with their ground state (26 atoms, 60 k-points, 300-point k-mesh for the density and further k-points of its own for the field's response): 4.4 min on 16 vCPUs (AMD EPYC)."]}}